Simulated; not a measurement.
{"formula": "NbVC2", "space_group": "R-3m", "property": "relaxed structure and formation energy", "method": {"name": "r²SCAN", "program": "dft", "known_error": "On magnetic metals in our tests, it missed measured formation enthalpies by 0.08 eV per atom and volumes by 2% on average. Its competing phases and elements may have used one too. Put on one zero, their energies agreed within 0.13 meV per atom in nine of ten, but about one magnetic run in fifty ended in another state."}, "notes": ["A learned potential took the relaxation's first steps, and DFT finished it. No distortion of lower symmetry was looked for, except any that an order of spins or orbitals brings, so the crystal may be unstable against one.", "The hull is built from a list of measured and predicted phases of these elements, in the same method. Most of those were relaxed by a learned potential and then loosely by DFT, which in a few left the potential's cell as it was.", "In our tests the cohesive energies of 22 transition metals missed by 0.4 eV per atom on average, and a compound carries its elements' errors in proportion.", "The states at the Fermi level are averaged over about 0.1 eV.", "The formation energy is relative to bcc Nb, bcc V and graphite.", "Our list of phases has no other structure of this formula, so none was compared.", "The relaxed crystal is itself among the listed phases, one from the Materials Project."], "caution": "Some of these results are doubtful; see the notes after them.", "structure": {"cell": {"a": 3.071, "c": 14.882}, "sites": [["Nb", "3a", 0, 0, 0], ["V", "3b", 0, 0, 0.5], ["C", "6c", 0, 0, 0.2451]], "relaxed_in": "r²SCAN", "before_relaxation": {"source": "a calculated one from the Alexandria database", "space_group": "R-3m", "cell": {"a": 3.081, "c": 14.985}, "sites": [["Nb", "3a", 0, 0, 0], ["V", "3b", 0, 0, 0.5], ["C", "6c", 0, 0, 0.2445]]}}, "values": {"formation_energy_eV_per_atom": -0.54, "energy_above_hull_meV_per_atom": 85, "cohesive_energy_eV_per_atom": 7.12, "band_gap_eV": 0.0, "states_at_fermi_level_per_eV_per_atom": 0.39, "unenhanced_sommerfeld_coefficient_mJ_per_K2_per_mol_of_atoms": 0.93, "density_g_per_cm3": 6.88, "volume_Å3_per_atom": 10.13, "magnetic_order": "antiferromagnetic", "kind_of_order_is_decided_in_this_method": false, "net_moment_μB_per_formula_unit": 0.0, "dimensions_of_bonding": 3, "is_polar": false, "nearest_neighbours_Å": {"V–C": 2.12, "Nb–C": 2.21}, "neighbours": {"Nb": "6 C at 2.21 Å, 6 V at 3.05 Å and 6 Nb at 3.07 Å [NbC₆ octahedron]", "V": "6 C at 2.12 Å, 6 Nb at 3.05 Å and 6 V at 3.07 Å [VC₆ octahedron]", "C": "3 V at 2.12 Å and 3 Nb at 2.21 Å"}, "lowest_mixture_of_other_formulas": [{"formula": "V6C5", "space_group": "P3_112", "share_of_atoms": 0.458, "formation_energy_eV_per_atom": -0.662, "structure_is_from": "the Materials Project"}, {"formula": "Nb6C5", "space_group": "P3_112", "share_of_atoms": 0.458, "formation_energy_eV_per_atom": -0.702, "structure_is_by_analogy": true}, {"formula": "C", "share_of_atoms": 0.083}], "energy_above_that_mixture_meV_per_atom": 85}, "notes_on_the_results": {"notes": ["Through its 6 C, Nb shares edges with 6 Nb and 6 V, and corners with 6 V. Through its 6 C, V shares edges with 6 Nb and 6 V, and corners with 6 Nb.", "The magnetic order is undecided, since the lowest states are too close to rank with confidence. DFT often gives a metal weak moments that the real one lacks, so this one's may not be real."]}, "run_times": {"relaxation_and_ground_state": ["The learned potential PET-OMat, first guess at the structure, which DFT may not use (4 atoms): 9 s on 4 vCPUs (AMD EPYC).", "r²SCAN single point, 12 runs: from 6 s (4 atoms, 1,323 k-points, light settings) to 13 s (8 atoms, 675 k-points, spin-polarised, light settings) on 4 vCPUs (AMD EPYC), summing to 1.9 min.", "r²SCAN single point, 5 runs (8 atoms, spin-polarised): from 9 s (686 k-points, light settings) to 18 s (2,662 k-points) on 16 vCPUs (AMD EPYC), summing to 62 s.", "r²SCAN relaxation (4 atoms, 864 k-points, spin-polarised, 6 steps): 12 s on 4 vCPUs (AMD EPYC).", "r²SCAN relaxation, 3 runs (spin-polarised): from 19 s (4 atoms, 5,324 k-points, 6 steps) to 38 s (8 atoms, 2,662 k-points, 5 steps) on 16 vCPUs (AMD EPYC), summing to 78 s.", "r²SCAN single point with band energies (8 atoms, 2,662 k-points, bands at 738 k-points, spin-polarised): 29 s on 16 vCPUs (AMD EPYC).", "Together these used 54 vCPU-minutes."]}}